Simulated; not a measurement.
{"formula": "MgPtAgIn", "space_group": "F-43m", "property": "Bader charges", "method": {"name": "r²SCAN, with Bader's analysis of the density", "program": "our DFT code", "known_error": "In our tests on over 100 crystals, our DFT code's and VASP's mean charges of an element differed by 0.01 e in the median, and by about 0.3 e at most, in perchlorates, where our DFT code's match a calculation with all the electrons."}, "notes": ["A Bader charge is not an oxidation state: in a salt it's usually smaller, and in an alloy it also counts how the atoms share the space.", "Our own script averages the atoms' charges, and gives any maximum of the density on a bond between two like atoms of a non-metal or metalloid to those atoms.", "Electrons between the atoms, as in an electride, count as an atom's unless the density has a maximum there.", "The values leave out spin–orbit coupling."], "values": {"mean_charges_e": {"Mg": 1.62, "Pt": -1.67, "Ag": -0.46, "In": 0.52}, "mean_basin_volumes_Å3": {"Mg": 5.7, "Pt": 27.0, "Ag": 20.1, "In": 17.2}}, "structure": {"cell": {"a": 6.543}, "sites": [["Mg", "4a", 0, 0, 0], ["Pt", "4c", 0.25, 0.25, 0.25], ["Ag", "4d", 0.75, 0.75, 0.75], ["In", "4b", 0.5, 0.5, 0.5]], "relaxed_in": "r²SCAN", "starting_structure": "a calculated one from the Alexandria database"}, "ground_state": {"method": "r²SCAN", "program": "our DFT code", "energy_above_hull_meV_per_atom": 36, "magnetic_order": "none"}, "run_times": {"this_property": ["Our DFT code, r²SCAN single point with Bader charges (4 atoms, 15×15×15 k-mesh): 15 s on 4 vCPUs (AMD EPYC)."]}}